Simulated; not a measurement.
{"formula": "Na2TlMnI6", "space_group": "R3", "property": "band gap", "method": {"name": "HSE06, without phonons or spin–orbit coupling", "program": "dft", "known_error": "In our tests on 44 magnetic insulators of 3d metals, HSE06 missed the measured gap, mostly an edge of absorption, by 0.7 eV on average, and was usually too wide."}, "notes": ["The least direct gap is taken within one spin.", "Spin–orbit coupling, which is left out, may narrow or close this gap.", "In our tests on 202 insulators with thallium, it took 0.15 eV off the gap in the median, and up to 1.0.", "HSE06's band edges were sought on its k-mesh, at points where the ground state's bands lie at or near their edges, and where its own levels pointed to a narrower gap. So a place that symmetry doesn't fix is usually taken from those bands, and is only rough.", "HSE06 can hold up moments and open a false gap in a compound that is really a metal, as many with one d electron or a mixed valence are.", "HSE06 with spin–orbit coupling isn't set up here for magnets.", "Coordinates of k are in the reciprocal axes of the conventional cell.", "The remaining notes are on the crystal's structure and ground state.", "r²SCAN+U+rVV10 can choose the wrong magnetic order, or give one to a crystal that really has none."], "caution": "The crystal's structure or ground state is in some doubt; see the notes after the results.", "values": {"band_gap_eV": 0.23, "gap_type": "between opposite spins", "valence_top_at": "near k = (0.05, 0.01, 0.76)", "conduction_bottom_at": "Γ", "least_direct_gap_eV": 0.64, "least_direct_gap_at": "Γ", "band_gap_with_spin_orbit_eV": null, "sizes_of_the_largest_moments_within_atomic_spheres_μB": {"Mn": 4.57, "Tl": 0.2}}, "structure": {"cell": {"a": 7.761, "c": 21.065}, "sites": [["Na", "3a", 0, 0, 0], ["Na", "3a", 0, 0, 0.491], ["Tl", "3a", 0, 0, 0.187], ["Mn", "3a", 0, 0, 0.6825], ["I", "9b", -0.0043, 0.6989, 0.5972], ["I", "9b", 0.0191, 0.3213, 0.7562]], "relaxed_in": "r²SCAN+U+rVV10 (U = 1.7 eV on Mn)", "starting_structure": "a calculated one from the Alexandria database"}, "ground_state": {"method": "r²SCAN+U+rVV10", "program": "dft", "energy_above_hull_meV_per_atom": 79, "band_gap_eV": 0.0, "band_gap_with_spin_orbit_eV": 0.0, "magnetic_order": "ferromagnetic"}, "notes_on_the_results": {"notes": ["The valence top is in the minority spin, and the conduction bottom in the other.", "At their nearest, the two edges' k-points lie 0.23 Å⁻¹ apart.", "The remaining notes are on the crystal's structure and ground state.", "The Mn ions lie on a symmetry axis and, by a rough count from the net moment, may have their d level partly filled, and no run started from a Jahn–Teller distortion that alternates from ion to ion. So r²SCAN+U+rVV10 could have missed a gap that needs such a distortion, or an order of the orbitals or charges.", "The crystal comes out as a metal with its U, which suits insulators: a U favours moments, and an order of charges or orbitals that would open a gap can be missed."]}, "run_times": {"this_property": ["HSE06 single point with band energies, 2 runs (10 atoms, 50 k-points, spin-polarised): 2.8 min (bands at 3 k-points) and 4.8 min (bands at 4 k-points) on 16 vCPUs (Intel Xeon).", "HSE06 single point with band energies (10 atoms, 50 k-points, bands at 4 k-points, spin-polarised): 1.8 min on 32 vCPUs (Intel Xeon).", "PBEsol+U single point, 2 runs (10 atoms, 2×2×2 k-mesh, spin-polarised): 9 s each on 4 vCPUs (Intel Xeon).", "PBEsol+U search for the lowest filling of the orbitals (10 atoms, 2×2×2 k-mesh, spin-polarised, light settings): 12 s on 4 vCPUs (Intel Xeon).", "Together these used 3.0 vCPU-hours."]}}